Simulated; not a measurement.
{"formula": "Ga6SnTe10", "space_group": "C2", "property": "refractive index and optical absorption", "method": {"name": "r²SCAN+rVV10 by independent particles, moved to HSE06's gap, without excitons, local fields, phonons or spin–orbit coupling", "program": "dft", "known_error": "In our tests on 54 crystals with direct gaps over 1.2 eV, it missed the refractive index measured below the gap by 3% on average, while Abbe numbers were about a quarter too high, and absorption near the edge was often only half the measured."}, "notes": ["If p, d or f levels of Te form a band edge, spin–orbit coupling mixes them, which can brighten a weak or forbidden transition, though not one that parity forbids, and can shrink the spread between polarisations.", "The onsets share the error of HSE06's gap. In our tests on 150 semiconductors to which it gave 1 to 4 eV, HSE06 missed the measured gap by 0.3 eV on average, and was up to about 1 eV too narrow in ionic ones.", "Coordinates of k are in the reciprocal axes of the conventional cell.", "The remaining notes are on the crystal's structure and ground state.", "Without spin–orbit coupling, a narrow gap in r²SCAN+rVV10 of a compound of Sb, Te, Hg or Tl can be too wide as well as too narrow.", "With spin–orbit coupling a gap in r²SCAN+rVV10 is usually too narrow, so it needn't be nearer the real one than the gap without."], "caution": "Some of these results are doubtful; see the notes after them.", "structure": {"cell": {"a": 14.522, "b": 14.501, "c": 10.249, "beta": 89.99}, "sites": [["Ga", "4c", 0.0413, 0, 0.3364], ["Ga", "4c", 0.0446, 0.5177, 0.8294], ["Ga", "4c", 0.1414, 0.1982, 0.5748], ["Ga", "4c", 0.2091, 0.5834, 0.1195], ["Ga", "4c", 0.2198, 0.8664, 0.1631], ["Ga", "4c", 0.2467, 0.6287, 0.7458], ["Sn", "4c", 0.1371, 0.3456, 0.2473], ["Te", "2a", 0, 0.3917, 0], ["Te", "2b", 0, 0.3002, 0.5], ["Te", "4c", 0.0597, 0.8321, 0.2608], ["Te", "4c", 0.087, 0.1237, 0.1643], ["Te", "4c", 0.098, 0.5535, 0.3188], ["Te", "4c", 0.1209, 0.6687, 0.9289], ["Te", "4c", 0.1288, 0.018, 0.5684], ["Te", "4c", 0.1698, 0.2184, 0.8311], ["Te", "4c", 0.1796, 0.466, 0.6713], ["Te", "4c", 0.2011, 0.9286, 0.9208], ["Te", "4c", 0.2174, 0.7541, 0.5663]], "relaxed_in": "r²SCAN+rVV10", "starting_structure": "a calculated one from the Materials Project"}, "values": {"refractive_index_at_long_wavelengths": 3.16, "electronic_permittivity": 10.0, "refractive_index_at_589_nm": 3.75, "refractive_index_at_589_nm_by_polarisation": {"at 42° from c": 3.63, "at 42° from a": 3.78, "along b": 3.84}, "birefringence_at_long_wavelengths": 0.087, "birefringence_at_589_nm": 0.212, "abbe_number": null, "onset_of_direct_absorption_at_1_per_μm_eV": 1.54, "onset_above_band_gap_eV": 0.29, "onset_of_direct_absorption_at_10_per_μm_eV": 2.23, "direct_absorption_at_589_nm_per_μm": 8.5, "efficiency_of_an_ideal_solar_cell_0.5_μm_thick_by_direct_absorption_percent": 25.1}, "ground_state": {"method": "r²SCAN+rVV10", "program": "dft", "energy_above_hull_meV_per_atom": 0, "magnetic_order": "none"}, "notes_on_the_results": {"notes": ["Every transition is moved up by 0.35 eV, which makes the least direct gap 1.34 eV, as in HSE06. The band gap in HSE06 is 1.25 eV, and without phonons nothing is absorbed between the two.", "The transition across r²SCAN+rVV10's least direct gap, at a point near k = (0.09, 0.49, 0.18), is weak: its Kane energy 2|p|²/m is 0.03 eV, as a mean over polarisations. The first transition at that point whose mean Kane energy is 1 eV or more lies 1.35 eV higher.", "Some polarisation reaches 1 per μm at 1.46 eV, and at 1.66 eV all of them do, a spread of 0.20 eV. The first polarisation lies along b and the last at 11° from a, 90° apart.", "Up to 8 eV, the mean ε₂, smoothed by 0.1 eV, has a peak of 16 at 4.0 eV.", "Light of 589 nm lies above the direct gap, so the index there is the real part of a complex one, which we haven't tested and which can change fast with the wavelength. The mean index rises by 0.2409 from 656 to 486 nm, for an Abbe number of 11.4, which doesn't count, since the crystal absorbs at or near those wavelengths.", "Sunlight (AM1.5G) offers 37.6 mA/cm² above the band gap of 1.25 eV, of which a film 500 nm thick on a mirror, with no reflection at its front, absorbs 28.8 by direct transitions. With only the radiative loss of a perfect absorber with that gap, a film's efficiency would be 25.1%.", "Spin–orbit coupling, which is left out, narrows the least direct gap by 0.13 eV, and may move the onsets by as much.", "The remaining notes are on the crystal's structure and ground state.", "The ground state's band edges weren't searched for again with spin–orbit coupling, so its gap with that may be too wide."]}, "run_times": {"this_property": ["HSE06 single point with band energies (34 atoms, 4 k-points, bands at 6 k-points): 99 s on 32 vCPUs (Intel Xeon).", "r²SCAN+rVV10 single point with independent-particle optics (34 atoms, 16 k-points, 438 bands, k·p interpolation between the k-points): 2.2 min on 16 vCPUs (Intel Xeon).", "r²SCAN+rVV10 single point with independent-particle optics (34 atoms, 16 k-points, 1 k-point for the optics, 55 empty bands): 1.8 min on 16 vCPUs (Intel Xeon).", "Together these used 2.0 vCPU-hours."]}}